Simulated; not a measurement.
{"formula": "K2Mg(CO3)2·4H2O", "space_group": "P2_1/c", "property": "Seebeck coefficient against doping and temperature", "of": {"carriers": "electrons"}, "method": {"name": "Boltzmann equation at a constant relaxation time, on HSE06's bands with spin–orbit coupling, as our own script fitted them to its levels and r²SCAN's", "program": "The DFT code and BoltzTraP2 26.3.1", "known_error": "In our only tests with gaps over 1 eV in r²SCAN, on three oxides and TiCoSb, whose gaps reach 2.2 eV, it fell short of all 14 measured coefficients, typically by a third. Our checks add no k-points between the lines that a note describes, so a value can occasionally be off by several times what they show, above all where many bands cross near an edge, as in a supercell."}, "notes": ["Each mass is that of one parabolic band with as many electrons and the same conductivity or Seebeck coefficient.", "The values without an axis are for grains of all orientations side by side. In so low a symmetry the axes are the conductivity's principal ones, which are found anew at each doping and temperature.", "While one sign of carrier conducts, the coefficient depends on how the relaxation time changes with energy, and not on its length. The second set of values has scattering in proportion to the density of states, which in doped crystals missed measurements by more, nearly always falling short, and sometimes had the wrong sign.", "The highest power factor is sought among the dopings of 10¹⁷ to 10²¹ per cm³ that give the coefficient the carriers' own sign, and leave the Fermi level within 0.5 eV of the gap.", "Doping only moves the Fermi level in the static crystal's bands, which is crude at 10²¹ per cm³. Phonon drag and polarons are left out, and whether the crystal can be so doped or so heated isn't calculated.", "The remaining notes are on the crystal's structure and ground state.", "The gap in r²SCAN+rVV10 is typically 20 to 30% too narrow, by our tests."], "structure": {"cell": {"a": 6.707, "b": 6.178, "c": 12.005, "beta": 113.11}, "sites": [["K", "4e", 0.2284, 0.1359, 0.318], ["Mg", "2a", 0, 0, 0], ["H", "4e", 0.1958, 0.6528, 0.3601], ["H", "4e", 0.2112, 0.7015, 0.9757], ["H", "4e", 0.3125, 0.1836, 0.5772], ["H", "4e", 0.4313, 0.0942, 0.1126], ["C", "4e", 0.2581, 0.6416, 0.174], ["O", "4e", 0.109, 0.7168, 0.4032], ["O", "4e", 0.1227, 0.7005, 0.6472], ["O", "4e", 0.2975, 0.1605, 0.0545], ["O", "4e", 0.3137, 0.5456, 0.2768], ["O", "4e", 0.3384, 0.5772, 0.0977]], "relaxed_in": "r²SCAN+rVV10", "starting_structure": "a calculated one from the Materials Project"}, "values": {"net_doping_per_cm3": [1e+18, 1e+19, 1e+20, 1e+21], "seebeck_coefficient_microvolt_per_K": {"300 K": [-427, -234, -79, null], "600 K": [-515, -319, -140, null], "900 K": [-568, -370, -183, null]}, "seebeck_coefficient_with_scattering_by_density_of_states_microvolt_per_K": {"300 K": [-385, -194, -52, null], "600 K": [-469, -274, -101, null], "900 K": [-519, -322, -139, null]}, "seebeck_coefficient_by_axis_microvolt_per_K": {"best conducting": {"300 K": [null, -234, -79, null], "600 K": [-516, -319, -140, null], "900 K": [-569, -372, -184, null]}, "second": {"300 K": [-427, -233, -79, null], "600 K": [-515, -318, -139, null], "900 K": [-567, -370, -183, null]}, "third": {"300 K": [-427, -233, -79, null], "600 K": [-515, -318, -139, null], "900 K": [-567, -369, -182, null]}}, "conductivity_over_relaxation_time_1e18_per_ohm_m_s": {"300 K": [0.047, 0.47, 4.6, null], "600 K": [0.046, 0.46, 4.5, null], "900 K": [0.045, 0.45, 4.4, null]}, "conductivity_over_relaxation_time_by_axis_1e18_per_ohm_m_s": {"best conducting": {"300 K": [null, 0.52, 5.1, null], "600 K": [0.051, 0.51, 5.0, null], "900 K": [0.05, 0.5, 4.9, null]}, "second": {"300 K": [0.045, 0.45, 4.4, null], "600 K": [0.044, 0.44, 4.3, null], "900 K": [0.043, 0.43, 4.2, null]}, "third": {"300 K": [0.044, 0.44, 4.3, null], "600 K": [0.043, 0.43, 4.2, null], "900 K": [0.042, 0.42, 4.1, null]}}, "fermi_level_above_the_conduction_band_bottom_eV": {"300 K": [-0.06, 0.0, 0.13, null], "600 K": [-0.18, -0.06, 0.11, null], "900 K": [-0.32, -0.14, 0.08, null]}, "conductivity_mass_in_electron_masses": {"300 K": [0.6, 0.6, 0.61, null], "600 K": [0.61, 0.61, 0.63, null], "900 K": [0.63, 0.63, 0.64, null]}, "seebeck_mass_in_electron_masses": {"300 K": [0.59, 0.59, 0.59, null], "600 K": [0.59, 0.59, 0.59, null], "900 K": [0.59, 0.59, 0.59, null]}, "highest_power_factor_over_relaxation_time_1e10_W_per_m_K2_s": {"300 K": 3.2, "600 K": 8.8, "900 K": 15}, "doping_at_that_power_factor_per_cm3": {"300 K": 4e+19, "600 K": 1e+20, "900 K": 2e+20}, "seebeck_coefficient_at_that_power_factor_microvolt_per_K": {"300 K": -136, "600 K": -134, "900 K": -140}, "gap_of_these_bands_eV": 6.79}, "ground_state": {"method": "r²SCAN+rVV10", "program": "dft", "energy_above_hull_meV_per_atom": 0, "magnetic_order": "none"}, "notes_on_the_results": {"notes": ["The bands are r²SCAN's, corrected by a fit to HSE06's own levels at 36 k-points. Near the edges the fit misses a point that is left out of it by about 1 meV, on average.", "The bands have a gap of 6.79 eV, against a gap of 5.55 eV in r²SCAN with spin–orbit coupling.", "Within 0.3 eV of their bottom, the conduction bands have minima at Γ (one valley).", "The sums count the calculated bands' states within 1.2 eV of the band edges, with BoltzTraP2's limit on the Fermi function's argument (fd._FD_XMAX) set to 60. For the second set, our script finds the mean squared velocity at each energy in bins of 0.005 meV, on up to eight randomly shifted k-meshes.", "BoltzTraP2 interpolated the bands from 310 k-points that symmetry leaves distinct, and misses further points near the edges by about 1 meV. The crystal's lattice planes lie up to 11.0 Å apart, so each k-point near a band edge was put on a line of 12 across the zone, at right angles to those planes. As a check, the sums were repeated with lines of half as many, and with a Fourier series that is smoother from one line to the next, each time with other random shifts. That changes the given tables of Seebeck coefficients and conductivities by 5% or less, with a coefficient's size taken as at least 86 μV/K and at most 500. Any that it changes by over 5%, or doesn't give, is null, as is an axis's coefficient wherever its conductivity is. So is any mass or power factor that rests on one, or itself changes by over 10%, or whose best doping isn't settled.", "A Seebeck coefficient is also null where the Fermi level would lie over 0.5 eV beyond the gap, which wasn't calculated."]}, "run_times": {"this_property": ["r²SCAN single point, 2 runs (46 atoms): 8 s (24 k-points) and 16 s (90 k-points) on 16 vCPUs (AMD EPYC).", "r²SCAN single point with band energies, 2 runs (46 atoms, 24 k-points): 8 s (bands at 19 k-points) and 21 s (bands at 75 k-points) on 16 vCPUs (AMD EPYC).", "r²SCAN+SOC single point with band energies, 5 runs (46 atoms, 24 k-points): from 20 s (bands at 6 k-points) to 60 s (bands at 37 k-points) on 16 vCPUs (Intel Xeon), summing to 3.8 min.", "Gaussian-process model of a hybrid's correction to the bands, 3 runs: 1 s each on 4 vCPUs (AMD EPYC), summing to 3 s.", "HSE06+SOC single point with band energies, 5 runs (46 atoms, 12 k-points, bands at 6 k-points, light settings): 83 s to 2.9 min each on 32 vCPUs, summing to 9.9 min.", "r²SCAN+SOC single point with band energies, 3 runs (46 atoms, 24 k-points, bands at 69 k-points): 80 s to 7.9 min each on 16 vCPUs (Intel Xeon), summing to 11 min.", "BoltzTraP2, band interpolation and Boltzmann transport, 3 runs (46 atoms, 17 bands): from 21 s (220 irreducible k-points) to 23 s (310 irreducible k-points) on 4 vCPUs (Intel Xeon), summing to 65 s.", "BoltzTraP2, band interpolation and search for valleys (46 atoms, 17 bands, 109 irreducible k-points): 3 s on 4 vCPUs (Intel Xeon).", "Together these used 9.5 vCPU-hours."]}}